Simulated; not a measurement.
{"formula": "La6Sn2C", "space_group": "Fm-3m", "property": "plasma frequency and Fermi velocity", "method": {"name": "r²SCAN", "program": "The DFT code and BoltzTraP2 26.3.1", "known_error": "In our tests on 28 metals, its plasma frequencies missed the measured ones by 13% in the median and were mostly too high, most of all in the magnets Fe and FeSn, at 1.7 and 2.6 times the measured."}, "notes": ["BoltzTraP2 interpolated the bands from 826 irreducible k-points. The sums over the Fermi surface are at 300 K, without spin–orbit coupling, averaged over magnetic domains. The plasma frequency is Drude's, unscreened. All electrons are taken to have one mean free path λ, which isn't calculated. Correlations that make electrons heavier are left out.", "These are the figures of the magnetic order that is given, and can change much with that order."], "caution": "The crystal's structure or ground state is in some doubt; see the notes after the results.", "structure": {"cell": {"a": 10.265}, "sites": [["La", "24e", 0.2459, 0, 0], ["Sn", "8c", 0.25, 0.25, 0.25], ["C", "4a", 0, 0, 0]], "relaxed_in": "r²SCAN", "starting_structure": "a calculated one from the Alexandria database"}, "values": {"plasma_frequency_eV": 2.45, "rms_fermi_velocity_1e5_m_per_s": 3.22, "resistivity_times_mean_free_path_1e-16_ohm_m2": 28.7}, "ground_state": {"method": "r²SCAN", "program": "dft", "energy_above_hull_meV_per_atom": 12, "magnetic_order": "antiferromagnetic"}, "notes_on_the_results": {"notes": ["On their own k-mesh, these sums have 0.67 states per eV and atom at the Fermi level.", "The remaining notes are on the crystal's structure and ground state.", "DFT often gives a metal weak moments that the real one lacks, so this one's may not be real.", "In its magnetic order, a distortion shifts atoms by up to 0.02 Å, which is averaged out in the structure that is given.", "Spin–orbit coupling takes the ground state's density of states at the Fermi level from 0.71 to 1.09 per eV per atom. So large a change may come from a sharp peak, and is then unreliable."]}, "run_times": {"this_property": ["r²SCAN single point with band energies, 10 runs (18 atoms, 256 k-points, spin-polarised): from 51 s (bands at 28 k-points) to 3.8 min (bands at 320 k-points) on 16 vCPUs (AMD EPYC), summing to 26 min.", "BoltzTraP2, band interpolation and Boltzmann transport, 5 runs (18 atoms, 26 bands): from 5 s (28 irreducible k-points) to 14 s (826 irreducible k-points) on 4 vCPUs (AMD EPYC), summing to 38 s.", "Together these used 7.0 vCPU-hours."]}}